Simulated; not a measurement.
{"material": "amorphous Y₁O₀.₉₁N₀.₃₉ on GaN", "family": "amorphous insulators on GaN and silicon carbide", "design": {"channel": "GaN", "host": "Y", "guest": null, "share": 0.1, "nitrogen": 0.3}, "what": "one periodic stack of amorphous Y₁O₀.₉₁N₀.₃₉ and GaN(0001), with two interfaces", "formula": "Ga120Y46H18N140O48", "method": "Quenched from the melt with the learned potential PET-MAD, and partly relaxed in r²SCAN with the channel's inner planes held. The barriers use this stack's line-up, HSE06 edges for the channel, and dielectric-dependent PBE0 edges for the vibrating glass. The channel is two mirrored halves, whose backs are capped with hydrogen and face each other across a gap.", "check_against_measurements": {"summary": "Barriers for holes were compared with 18 photoemission values from three groups, mostly of simple oxides on GaN. A change of insulator within one group's values was 0.63 eV off, against 1.03 eV for predicting no change, but among the metal oxides alone it was hardly better than predicting no change. Barriers for electrons failed the same check (1.6 eV off, no better than no change), and oxynitrides, the interface's own dipole and the other properties are unchecked.", "properties": {"barrier for holes": {"bar": "missed, with an error in a change of 0.63 eV, where 0.5 was allowed and predicting no change gives 1.03", "least_change_taken_as_resolved": "0.65 eV"}}, "failed": {"barrier for electrons": "an error in a change of 1.63 eV, against a bar of 0.50 and 1.60 for predicting no change"}}, "known_limit": "Against 12 measured cases on GaN and SiC, ten of this method's conduction edges were within about 0.8 eV, as often high as low. MgO's was about 3 eV too low, and that of an oxide of Al and Ti 1.5 eV too high. So a change in the barrier for electrons between insulators was no better than predicting none.", "caveats": ["By our own rule, a cell is partly crystallised if its cations' strongest Bragg peak is over half a perfect crystal's. Glassy ones have 0.15 to 0.4 of it, and some lie between.", "The hybrid's gaps of these glasses can miss those of real films by about 2 eV either way. Silica's is 9.9 eV against a measured 8.9 (Afanas'ev and Stesmans, 2000), and MgO's barriers on GaN are 2.3 eV for holes and 0.1 for electrons, against a measured 1.2 and 2.8 (Supardan and colleagues, 2019)."], "quench_ps": 13.8, "partly_crystallised": false, "strongest_bragg_peak_of_the_cations": 0.494, "barriers_ev": {"electrons": 0.844, "holes": -0.558}, "r2scan_gap_at_one_k_point_ev": 1.207, "largest_force_left_ev_angstrom": 0.17, "structure_from_learned_potential": {"lattice_angstrom": [[9.567, 5.524, 0.0], [-9.567, 5.524, 0.0], [0.0, 0.0, 47.767]], "sites_fractional": [["Ga", 0.9769, 0.4881, 0.5882], ["Ga", 0.1616, 0.8216, 0.5887], ["Ga", 0.0107, 0.0071, 0.5859], ["Ga", 0.1724, 0.3459, 0.5882], ["Ga", 0.3387, 0.671, 0.5903], ["Ga", 0.3361, 0.1703, 0.5788], ["Ga", 0.5013, 0.4909, 0.5899], ["Ga", 0.6666, 0.8343, 0.5806], ["Ga", 0.5056, 0.0157, 0.591], ["Ga", 0.6902, 0.3487, 0.5895], ["Ga", 0.8366, 0.6794, 0.5865], ["Ga", 0.8332, 0.163, 0.5886], ["N", 0.1628, 0.6554, 0.5758], ["N", 0.3306, 0.9963, 0.5756], ["N", 0.1734, 0.1797, 0.5724], ["N", 0.342, 0.5071, 0.5749], ["N", 0.5018, 0.8447, 0.5756], ["N", 0.5117, 0.3314, 0.5734], ["N", 0.661, 0.6643, 0.5738], ["N", 0.8378, 0.9995, 0.5736], ["N", 0.6713, 0.1717, 0.575], ["N", 0.8346, 0.5152, 0.5711], ["N", 0.0083, 0.8399, 0.5732], ["N", 0.9977, 0.3316, 0.5748], ["Ga", 0.1655, 0.6638, 0.5341], ["Ga", 0.3328, 0.9968, 0.5329], ["Ga", 0.1659, 0.1688, 0.5316], ["Ga", 0.3349, 0.5013, 0.5339], ["Ga", 0.498, 0.8344, 0.5331], ["Ga", 0.5045, 0.3359, 0.5323], ["Ga", 0.666, 0.6644, 0.5325], ["Ga", 0.8351, 0.0017, 0.5322], ["Ga", 0.667, 0.1676, 0.5338], ["Ga", 0.8337, 0.5014, 0.5318], ["Ga", 0.0011, 0.8333, 0.5328], ["Ga", 0.9998, 0.3336, 0.5335], ["N", 0.0, 0.5, 0.5196], ["N", 0.1667, 0.8333, 0.5196], ["N", 0.0, 0.0, 0.5196], ["N", 0.1667, 0.3333, 0.5196], ["N", 0.3333, 0.6667, 0.5196], ["N", 0.3333, 0.1667, 0.5196], ["N", 0.5, 0.5, 0.5196], ["N", 0.6667, 0.8333, 0.5196], ["N", 0.5, 0.0, 0.5196], ["N", 0.6667, 0.3333, 0.5196], ["N", 0.8333, 0.6667, 0.5196], ["N", 0.8333, 0.1667, 0.5196], ["Ga", 0.0, 0.5, 0.4786], ["Ga", 0.1667, 0.8333, 0.4786], ["Ga", 0.0, 0.0, 0.4786], ["Ga", 0.1667, 0.3333, 0.4786], ["Ga", 0.3333, 0.6667, 0.4786], ["Ga", 0.3333, 0.1667, 0.4786], ["Ga", 0.5, 0.5, 0.4786], ["Ga", 0.6667, 0.8333, 0.4786], ["Ga", 0.5, 0.0, 0.4786], ["Ga", 0.6667, 0.3333, 0.4786], ["Ga", 0.8333, 0.6667, 0.4786], ["Ga", 0.8333, 0.1667, 0.4786], ["N", 0.1667, 0.6667, 0.4652], ["N", 0.3333, 1.0, 0.4652], ["N", 0.1667, 0.1667, 0.4652], ["N", 0.3333, 0.5, 0.4652], ["N", 0.5, 0.8333, 0.4652], ["N", 0.5, 0.3333, 0.4652], ["N", 0.6667, 0.6667, 0.4652], ["N", 0.8333, 1.0, 0.4652], ["N", 0.6667, 0.1667, 0.4652], ["N", 0.8333, 0.5, 0.4652], ["N", 0.0, 0.8333, 0.4652], ["N", 1.0, 0.3333, 0.4652], ["Ga", 0.1667, 0.6667, 0.4243], ["Ga", 0.3333, 1.0, 0.4243], ["Ga", 0.1667, 0.1667, 0.4243], ["Ga", 0.3333, 0.5, 0.4243], ["Ga", 0.5, 0.8333, 0.4243], ["Ga", 0.5, 0.3333, 0.4243], ["Ga", 0.6667, 0.6667, 0.4243], ["Ga", 0.8333, 1.0, 0.4243], ["Ga", 0.6667, 0.1667, 0.4243], ["Ga", 0.8333, 0.5, 0.4243], ["Ga", 0.0, 0.8333, 0.4243], ["Ga", 1.0, 0.3333, 0.4243], ["N", 0.0, 0.5, 0.4109], ["N", 0.1667, 0.8333, 0.4109], ["N", 0.0, 0.0, 0.4109], ["N", 0.1667, 0.3333, 0.4109], ["N", 0.3333, 0.6667, 0.4109], ["N", 0.3333, 0.1667, 0.4109], ["N", 0.5, 0.5, 0.4109], ["N", 0.6667, 0.8333, 0.4109], ["N", 0.5, 0.0, 0.4109], ["N", 0.6667, 0.3333, 0.4109], ["N", 0.8333, 0.6667, 0.4109], ["N", 0.8333, 0.1667, 0.4109], ["Ga", 0.0, 0.5, 0.3699], ["Ga", 0.1667, 0.8333, 0.3699], ["Ga", 0.0, 0.0, 0.3699], ["Ga", 0.1667, 0.3333, 0.3699], ["Ga", 0.3333, 0.6667, 0.3699], ["Ga", 0.3333, 0.1667, 0.3699], ["Ga", 0.5, 0.5, 0.3699], ["Ga", 0.6667, 0.8333, 0.3699], ["Ga", 0.5, 0.0, 0.3699], ["Ga", 0.6667, 0.3333, 0.3699], ["Ga", 0.8333, 0.6667, 0.3699], ["Ga", 0.8333, 0.1667, 0.3699], ["N", 0.1667, 0.6667, 0.3565], ["N", 0.3333, 1.0, 0.3565], ["N", 0.1667, 0.1667, 0.3565], ["N", 0.3333, 0.5, 0.3565], ["N", 0.5, 0.8333, 0.3565], ["N", 0.5, 0.3333, 0.3565], ["N", 0.6667, 0.6667, 0.3565], ["N", 0.8333, 1.0, 0.3565], ["N", 0.6667, 0.1667, 0.3565], ["N", 0.8333, 0.5, 0.3565], ["N", 0.0, 0.8333, 0.3565], ["N", 1.0, 0.3333, 0.3565], ["H", 0.3333, 1.0, 0.3351], ["H", 0.1667, 0.1667, 0.3351], ["H", 0.3333, 0.5, 0.3351], ["H", 0.5, 0.8333, 0.3351], ["H", 0.6667, 0.6667, 0.3351], ["H", 0.6667, 0.1667, 0.3351], ["H", 0.8333, 0.5, 0.3351], ["H", 0.0, 0.8333, 0.3351], ["H", 1.0, 0.3333, 0.3351], ["Ga", 0.0012, 0.4992, 0.0079], ["Ga", 0.1756, 0.8247, 0.9975], ["Ga", 0.0, 0.0059, 0.0034], ["Ga", 0.168, 0.3566, 0.9975], ["Ga", 0.3502, 0.6767, 0.9969], ["Ga", 0.3074, 0.1547, 0.999], ["Ga", 0.4936, 0.4858, 0.9995], ["Ga", 0.636, 0.8209, 0.9953], ["Ga", 0.4998, 0.0155, 0.0001], ["Ga", 0.6651, 0.3327, 0.9973], ["Ga", 0.8311, 0.6711, 0.0067], ["Ga", 0.8353, 0.1594, 0.9967], ["N", 0.1726, 0.6617, 0.0144], ["N", 0.325, 0.9984, 0.0135], ["N", 0.1569, 0.1786, 0.0145], ["N", 0.3394, 0.5062, 0.0134], ["N", 0.4967, 0.8484, 0.015], ["N", 0.4929, 0.3191, 0.0128], ["N", 0.6593, 0.6626, 0.0115], ["N", 0.8203, 0.9838, 0.0118], ["N", 0.675, 0.1739, 0.0123], ["N", 0.8319, 0.5026, 0.0128], ["N", 0.0049, 0.8357, 0.0113], ["N", 0.9937, 0.3294, 0.0142], ["Ga", 0.1706, 0.6684, 0.055], ["Ga", 0.3335, 0.0004, 0.054], ["Ga", 0.1672, 0.1697, 0.0549], ["Ga", 0.3334, 0.5009, 0.0539], ["Ga", 0.4995, 0.8352, 0.0545], ["Ga", 0.4989, 0.3307, 0.0537], ["Ga", 0.6626, 0.6668, 0.0543], ["Ga", 0.8296, 0.9976, 0.0535], ["Ga", 0.668, 0.1671, 0.0534], ["Ga", 0.8312, 0.4979, 0.0557], ["Ga", 0.0033, 0.8354, 0.055], ["Ga", 0.9997, 0.3298, 0.055], ["N", 0.0, 0.5, 0.0678], ["N", 0.1667, 0.8333, 0.0678], ["N", 0.0, 0.0, 0.0678], ["N", 0.1667, 0.3333, 0.0678], ["N", 0.3333, 0.6667, 0.0678], ["N", 0.3333, 0.1667, 0.0678], ["N", 0.5, 0.5, 0.0678], ["N", 0.6667, 0.8333, 0.0678], ["N", 0.5, 0.0, 0.0678], ["N", 0.6667, 0.3333, 0.0678], ["N", 0.8333, 0.6667, 0.0678], ["N", 0.8333, 0.1667, 0.0678], ["Ga", 0.0, 0.5, 0.1087], ["Ga", 0.1667, 0.8333, 0.1087], ["Ga", 0.0, 0.0, 0.1087], ["Ga", 0.1667, 0.3333, 0.1087], ["Ga", 0.3333, 0.6667, 0.1087], ["Ga", 0.3333, 0.1667, 0.1087], ["Ga", 0.5, 0.5, 0.1087], ["Ga", 0.6667, 0.8333, 0.1087], ["Ga", 0.5, 0.0, 0.1087], ["Ga", 0.6667, 0.3333, 0.1087], ["Ga", 0.8333, 0.6667, 0.1087], ["Ga", 0.8333, 0.1667, 0.1087], ["N", 0.1667, 0.6667, 0.1221], ["N", 0.3333, 1.0, 0.1221], ["N", 0.1667, 0.1667, 0.1221], ["N", 0.3333, 0.5, 0.1221], ["N", 0.5, 0.8333, 0.1221], ["N", 0.5, 0.3333, 0.1221], ["N", 0.6667, 0.6667, 0.1221], ["N", 0.8333, 1.0, 0.1221], ["N", 0.6667, 0.1667, 0.1221], ["N", 0.8333, 0.5, 0.1221], ["N", 0.0, 0.8333, 0.1221], ["N", 1.0, 0.3333, 0.1221], ["Ga", 0.1667, 0.6667, 0.1631], ["Ga", 0.3333, 1.0, 0.1631], ["Ga", 0.1667, 0.1667, 0.1631], ["Ga", 0.3333, 0.5, 0.1631], ["Ga", 0.5, 0.8333, 0.1631], ["Ga", 0.5, 0.3333, 0.1631], ["Ga", 0.6667, 0.6667, 0.1631], ["Ga", 0.8333, 1.0, 0.1631], ["Ga", 0.6667, 0.1667, 0.1631], ["Ga", 0.8333, 0.5, 0.1631], ["Ga", 0.0, 0.8333, 0.1631], ["Ga", 1.0, 0.3333, 0.1631], ["N", 0.0, 0.5, 0.1765], ["N", 0.1667, 0.8333, 0.1765], ["N", 0.0, 0.0, 0.1765], ["N", 0.1667, 0.3333, 0.1765], ["N", 0.3333, 0.6667, 0.1765], ["N", 0.3333, 0.1667, 0.1765], ["N", 0.5, 0.5, 0.1765], ["N", 0.6667, 0.8333, 0.1765], ["N", 0.5, 0.0, 0.1765], ["N", 0.6667, 0.3333, 0.1765], ["N", 0.8333, 0.6667, 0.1765], ["N", 0.8333, 0.1667, 0.1765], ["Ga", 0.0, 0.5, 0.2175], ["Ga", 0.1667, 0.8333, 0.2175], ["Ga", 0.0, 0.0, 0.2175], ["Ga", 0.1667, 0.3333, 0.2175], ["Ga", 0.3333, 0.6667, 0.2175], ["Ga", 0.3333, 0.1667, 0.2175], ["Ga", 0.5, 0.5, 0.2175], ["Ga", 0.6667, 0.8333, 0.2175], ["Ga", 0.5, 0.0, 0.2175], ["Ga", 0.6667, 0.3333, 0.2175], ["Ga", 0.8333, 0.6667, 0.2175], ["Ga", 0.8333, 0.1667, 0.2175], ["N", 0.1667, 0.6667, 0.2309], ["N", 0.3333, 1.0, 0.2309], ["N", 0.1667, 0.1667, 0.2309], ["N", 0.3333, 0.5, 0.2309], ["N", 0.5, 0.8333, 0.2309], ["N", 0.5, 0.3333, 0.2309], ["N", 0.6667, 0.6667, 0.2309], ["N", 0.8333, 1.0, 0.2309], ["N", 0.6667, 0.1667, 0.2309], ["N", 0.8333, 0.5, 0.2309], ["N", 0.0, 0.8333, 0.2309], ["N", 1.0, 0.3333, 0.2309], ["H", 0.3333, 1.0, 0.2522], ["H", 0.1667, 0.1667, 0.2522], ["H", 0.3333, 0.5, 0.2522], ["H", 0.5, 0.8333, 0.2522], ["H", 0.6667, 0.6667, 0.2522], ["H", 0.6667, 0.1667, 0.2522], ["H", 0.8333, 0.5, 0.2522], ["H", 0.0, 0.8333, 0.2522], ["H", 1.0, 0.3333, 0.2522], ["O", 0.0614, 0.0454, 0.6224], ["O", 0.8356, 0.1031, 0.79], ["O", 0.614, 0.3221, 0.6693], ["N", 0.9686, 0.0115, 0.6825], ["O", 0.6236, 0.8572, 0.8087], ["Y", 0.3727, 0.5168, 0.6506], ["O", 0.4786, 0.4276, 0.9626], ["Y", 0.8573, 0.1225, 0.7123], ["O", 0.5785, 0.2951, 0.901], ["O", 0.9771, 0.6037, 0.7402], ["N", 0.3489, 0.1964, 0.8489], ["O", 0.3768, 0.6982, 0.6284], ["O", 0.6985, 0.8988, 0.7174], ["Y", 0.6197, 0.6676, 0.8267], ["O", 0.197, 0.6526, 0.6794], ["O", 0.7168, 0.8438, 0.8626], ["Y", 0.9081, 0.6341, 0.8273], ["Y", 0.4095, 0.2145, 0.6508], ["Y", 0.1862, 0.7588, 0.8791], ["O", 0.1325, 0.4098, 0.7965], ["O", 0.3649, 0.5577, 0.6948], ["O", 0.1775, 0.3714, 0.6267], ["N", 0.1709, 0.4183, 0.9591], ["Y", 0.4464, 0.894, 0.8017], ["O", 0.966, 0.0387, 0.7436], ["Y", 0.7344, 0.2382, 0.7977], ["O", 0.5798, 0.9918, 0.905], ["Y", 0.7188, 0.1805, 0.9358], ["Y", 0.536, 0.7507, 0.8892], ["O", 0.0395, 0.8039, 0.8566], ["Y", 0.4062, 0.865, 0.9381], ["O", 0.5197, 0.9036, 0.7568], ["O", 0.8389, 0.7221, 0.6234], ["N", 0.9307, 0.664, 0.6788], ["O", 0.0045, 0.0179, 0.8484], ["N", 0.6036, 0.6057, 0.908], ["Y", 0.481, 0.0716, 0.7358], ["Y", 0.0286, 0.8735, 0.6501], ["O", 0.2489, 0.9999, 0.6674], ["O", 0.2439, 0.6325, 0.7413], ["O", 0.684, 0.1655, 0.7079], ["Y", 0.0186, 0.5491, 0.6535], ["N", 0.5062, 0.1248, 0.7881], ["Y", 0.0447, 0.8943, 0.7656], ["Y", 0.0791, 0.1935, 0.9422], ["N", 0.2911, 0.664, 0.909], ["N", 0.9711, 0.6949, 0.9129], ["O", 0.8824, 0.3814, 0.9136], ["Y", 0.9081, 0.3531, 0.8692], ["Y", 0.3589, 0.5319, 0.7721], ["O", 0.313, 0.3137, 0.9107], ["O", 0.5451, 0.6359, 0.7453], ["Y", 0.4703, 0.4426, 0.7137], ["Y", 0.4307, 0.2356, 0.9399], ["Y", 0.1445, 0.7589, 0.7125], ["O", 0.6227, 0.6127, 0.6822], ["O", 0.6896, 0.3556, 0.9583], ["Y", 0.0946, 0.5599, 0.9364], ["Y", 0.5004, 0.0943, 0.8717], ["O", 0.4324, 0.5774, 0.857], ["O", 0.3087, 0.6684, 0.802], ["Y", 0.89, 0.8263, 0.8827], ["N", 0.1909, 0.7732, 0.9605], ["N", 0.216, 0.1075, 0.9623], ["N", 0.2174, 0.9679, 0.7341], ["N", 0.8664, 0.1411, 0.9587], ["O", 0.1626, 0.0922, 0.7923], ["O", 0.102, 0.7809, 0.7977], ["O", 0.5082, 0.0693, 0.9614], ["O", 0.5017, 0.058, 0.6298], ["Y", 0.016, 0.1827, 0.649], ["O", 0.3458, 0.9071, 0.8466], ["Y", 0.1637, 0.1817, 0.8751], ["Y", 0.1687, 0.1106, 0.7093], ["O", 0.4058, 0.9027, 0.6997], ["Y", 0.7236, 0.8846, 0.7647], ["Y", 0.755, 0.5135, 0.9215], ["O", 0.8223, 0.1262, 0.6264], ["Y", 0.8068, 0.7866, 0.7029], ["N", 0.6109, 0.3721, 0.7375], ["Y", 0.3994, 0.248, 0.7989], ["Y", 0.2222, 0.5086, 0.8371], ["Y", 0.7278, 0.2171, 0.6548], ["Y", 0.8038, 0.3993, 0.7174], ["O", 0.3138, 0.2913, 0.6797], ["N", 0.4951, 0.435, 0.6273], ["N", 0.7295, 0.1799, 0.8446], ["Y", 0.3942, 0.5301, 0.9375], ["O", 0.953, 0.3177, 0.741], ["Y", 0.7119, 0.5394, 0.6506], ["N", 0.503, 0.482, 0.7975], ["O", 0.8482, 0.4721, 0.7944], ["Y", 0.5068, 0.4259, 0.875], ["Y", 0.8129, 0.027, 0.8344], ["Y", 0.3419, 0.8604, 0.6549], ["Y", 0.7024, 0.5537, 0.768], ["O", 0.3005, 0.9632, 0.9067], ["O", 0.0563, 0.558, 0.8499], ["Y", 0.1776, 0.9745, 0.8296], ["O", 0.7218, 0.5683, 0.8545], ["N", 0.4906, 0.7358, 0.965], ["Y", 0.466, 0.7616, 0.7181], ["N", 0.8286, 0.4116, 0.6222], ["O", 0.0783, 0.3143, 0.8627], ["N", 0.2479, 0.3407, 0.7401], ["O", 0.0295, 0.0212, 0.9091], ["O", 0.1453, 0.7783, 0.627], ["Y", 0.1513, 0.4491, 0.7125], ["Y", 0.1215, 0.9018, 0.935], ["Y", 0.0837, 0.5805, 0.7769], ["O", 0.8134, 0.7389, 0.802], ["O", 0.8306, 0.7596, 0.7465], ["N", 0.9517, 0.3237, 0.6778], ["Y", 0.0597, 0.2199, 0.7714]]}, "structure_after_r2scan": {"lattice_angstrom": [[9.567, 5.524, 0.0], [-9.567, 5.524, 0.0], [0.0, 0.0, 47.767]], "sites_fractional": [["Ga", 0.9749, 0.4864, 0.5884], ["Ga", 0.16, 0.8199, 0.5891], ["Ga", 0.0098, 0.0064, 0.5865], ["Ga", 0.1697, 0.3441, 0.5888], ["Ga", 0.337, 0.6684, 0.5906], ["Ga", 0.3357, 0.1705, 0.5799], ["Ga", 0.4982, 0.4878, 0.5902], ["Ga", 0.666, 0.8328, 0.5817], ["Ga", 0.5033, 0.0123, 0.5911], ["Ga", 0.6883, 0.3466, 0.5894], ["Ga", 0.8343, 0.6772, 0.5867], ["Ga", 0.8318, 0.1613, 0.5887], ["N", 0.162, 0.6544, 0.5758], ["N", 0.3292, 0.9955, 0.5757], ["N", 0.1723, 0.1788, 0.5728], ["N", 0.3392, 0.5046, 0.575], ["N", 0.5008, 0.8422, 0.5757], ["N", 0.5109, 0.3305, 0.5732], ["N", 0.659, 0.6627, 0.5738], ["N", 0.8369, 0.9979, 0.5737], ["N", 0.6695, 0.1692, 0.575], ["N", 0.8336, 0.5141, 0.5711], ["N", 0.0065, 0.8387, 0.5735], ["N", 0.996, 0.3302, 0.5748], ["Ga", 0.1654, 0.6635, 0.5344], ["Ga", 0.3326, 0.9971, 0.5333], ["Ga", 0.1661, 0.169, 0.5321], ["Ga", 0.3344, 0.5009, 0.5342], ["Ga", 0.4981, 0.8344, 0.5335], ["Ga", 0.5042, 0.3355, 0.5326], ["Ga", 0.6655, 0.6643, 0.5328], ["Ga", 0.8348, 0.0012, 0.5326], ["Ga", 0.6668, 0.1674, 0.5341], ["Ga", 0.8336, 0.5015, 0.5319], ["Ga", 0.001, 0.8333, 0.5331], ["Ga", 0.9997, 0.3334, 0.5338], ["N", 0.0, 0.5, 0.5196], ["N", 0.1667, 0.8333, 0.5196], ["N", 0.0, 0.0, 0.5196], ["N", 0.1667, 0.3333, 0.5196], ["N", 0.3333, 0.6667, 0.5196], ["N", 0.3333, 0.1667, 0.5196], ["N", 0.5, 0.5, 0.5196], ["N", 0.6667, 0.8333, 0.5196], ["N", 0.5, 0.0, 0.5196], ["N", 0.6667, 0.3333, 0.5196], ["N", 0.8333, 0.6667, 0.5196], ["N", 0.8333, 0.1667, 0.5196], ["Ga", 0.0, 0.5, 0.4786], ["Ga", 0.1667, 0.8333, 0.4786], ["Ga", 0.0, 0.0, 0.4786], ["Ga", 0.1667, 0.3333, 0.4786], ["Ga", 0.3333, 0.6667, 0.4786], ["Ga", 0.3333, 0.1667, 0.4786], ["Ga", 0.5, 0.5, 0.4786], ["Ga", 0.6667, 0.8333, 0.4786], ["Ga", 0.5, 0.0, 0.4786], ["Ga", 0.6667, 0.3333, 0.4786], ["Ga", 0.8333, 0.6667, 0.4786], ["Ga", 0.8333, 0.1667, 0.4786], ["N", 0.1667, 0.6667, 0.4652], ["N", 0.3333, 1.0, 0.4652], ["N", 0.1667, 0.1667, 0.4652], ["N", 0.3333, 0.5, 0.4652], ["N", 0.5, 0.8333, 0.4652], ["N", 0.5, 0.3333, 0.4652], ["N", 0.6667, 0.6667, 0.4652], ["N", 0.8333, 1.0, 0.4652], ["N", 0.6667, 0.1667, 0.4652], ["N", 0.8333, 0.5, 0.4652], ["N", 0.0, 0.8333, 0.4652], ["N", 1.0, 0.3333, 0.4652], ["Ga", 0.1667, 0.6667, 0.4243], ["Ga", 0.3333, 1.0, 0.4243], ["Ga", 0.1667, 0.1667, 0.4243], ["Ga", 0.3333, 0.5, 0.4243], ["Ga", 0.5, 0.8333, 0.4243], ["Ga", 0.5, 0.3333, 0.4243], ["Ga", 0.6667, 0.6667, 0.4243], ["Ga", 0.8333, 1.0, 0.4243], ["Ga", 0.6667, 0.1667, 0.4243], ["Ga", 0.8333, 0.5, 0.4243], ["Ga", 0.0, 0.8333, 0.4243], ["Ga", 1.0, 0.3333, 0.4243], ["N", 0.0, 0.5, 0.4109], ["N", 0.1667, 0.8333, 0.4109], ["N", 0.0, 0.0, 0.4109], ["N", 0.1667, 0.3333, 0.4109], ["N", 0.3333, 0.6667, 0.4109], ["N", 0.3333, 0.1667, 0.4109], ["N", 0.5, 0.5, 0.4109], ["N", 0.6667, 0.8333, 0.4109], ["N", 0.5, 0.0, 0.4109], ["N", 0.6667, 0.3333, 0.4109], ["N", 0.8333, 0.6667, 0.4109], ["N", 0.8333, 0.1667, 0.4109], ["Ga", 0.0, 0.5, 0.3699], ["Ga", 0.1667, 0.8333, 0.3699], ["Ga", 0.0, 0.0, 0.3699], ["Ga", 0.1667, 0.3333, 0.3699], ["Ga", 0.3333, 0.6667, 0.3699], ["Ga", 0.3333, 0.1667, 0.3699], ["Ga", 0.5, 0.5, 0.3699], ["Ga", 0.6667, 0.8333, 0.3699], ["Ga", 0.5, 0.0, 0.3699], ["Ga", 0.6667, 0.3333, 0.3699], ["Ga", 0.8333, 0.6667, 0.3699], ["Ga", 0.8333, 0.1667, 0.3699], ["N", 0.1667, 0.6667, 0.3565], ["N", 0.3333, 1.0, 0.3565], ["N", 0.1667, 0.1667, 0.3565], ["N", 0.3333, 0.5, 0.3565], ["N", 0.5, 0.8333, 0.3565], ["N", 0.5, 0.3333, 0.3565], ["N", 0.6667, 0.6667, 0.3565], ["N", 0.8333, 1.0, 0.3565], ["N", 0.6667, 0.1667, 0.3565], ["N", 0.8333, 0.5, 0.3565], ["N", 0.0, 0.8333, 0.3565], ["N", 1.0, 0.3333, 0.3565], ["H", 0.3333, 1.0, 0.3351], ["H", 0.1667, 0.1667, 0.3351], ["H", 0.3333, 0.5, 0.3351], ["H", 0.5, 0.8333, 0.3351], ["H", 0.6667, 0.6667, 0.3351], ["H", 0.6667, 0.1667, 0.3351], ["H", 0.8333, 0.5, 0.3351], ["H", 0.0, 0.8333, 0.3351], ["H", 1.0, 0.3333, 0.3351], ["Ga", 0.0036, 0.4988, 0.0065], ["Ga", 0.1713, 0.8197, 0.9976], ["Ga", 0.0148, 0.01, 0.999], ["Ga", 0.1651, 0.3517, 0.9976], ["Ga", 0.3505, 0.6741, 0.9975], ["Ga", 0.3052, 0.154, 0.9999], ["Ga", 0.4903, 0.4785, 0.9989], ["Ga", 0.6367, 0.8197, 0.9943], ["Ga", 0.4975, 0.0137, 0.0001], ["Ga", 0.6664, 0.3315, 0.9978], ["Ga", 0.832, 0.6701, 0.0068], ["Ga", 0.8329, 0.1553, 0.9965], ["N", 0.1749, 0.6603, 0.0147], ["N", 0.3227, 0.996, 0.0133], ["N", 0.1605, 0.1817, 0.0156], ["N", 0.3388, 0.5028, 0.0132], ["N", 0.4993, 0.8483, 0.0148], ["N", 0.4939, 0.3168, 0.0131], ["N", 0.6573, 0.6583, 0.0106], ["N", 0.8284, 0.9831, 0.0105], ["N", 0.6727, 0.1704, 0.0124], ["N", 0.8338, 0.5019, 0.0132], ["N", 0.0053, 0.8338, 0.0118], ["N", 0.9916, 0.327, 0.0141], ["Ga", 0.1703, 0.6678, 0.0549], ["Ga", 0.3328, 0.9999, 0.0539], ["Ga", 0.1664, 0.1695, 0.055], ["Ga", 0.3329, 0.5, 0.0536], ["Ga", 0.5, 0.8356, 0.0543], ["Ga", 0.4988, 0.3304, 0.0537], ["Ga", 0.6622, 0.6664, 0.0538], ["Ga", 0.8317, 0.9968, 0.0522], ["Ga", 0.668, 0.1666, 0.0533], ["Ga", 0.832, 0.498, 0.0554], ["Ga", 0.0034, 0.8363, 0.0542], ["Ga", 0.9991, 0.3296, 0.0546], ["N", 0.0, 0.5, 0.0678], ["N", 0.1667, 0.8333, 0.0678], ["N", 0.0, 0.0, 0.0678], ["N", 0.1667, 0.3333, 0.0678], ["N", 0.3333, 0.6667, 0.0678], ["N", 0.3333, 0.1667, 0.0678], ["N", 0.5, 0.5, 0.0678], ["N", 0.6667, 0.8333, 0.0678], ["N", 0.5, 0.0, 0.0678], ["N", 0.6667, 0.3333, 0.0678], ["N", 0.8333, 0.6667, 0.0678], ["N", 0.8333, 0.1667, 0.0678], ["Ga", 0.0, 0.5, 0.1087], ["Ga", 0.1667, 0.8333, 0.1087], ["Ga", 0.0, 0.0, 0.1087], ["Ga", 0.1667, 0.3333, 0.1087], ["Ga", 0.3333, 0.6667, 0.1087], ["Ga", 0.3333, 0.1667, 0.1087], ["Ga", 0.5, 0.5, 0.1087], ["Ga", 0.6667, 0.8333, 0.1087], ["Ga", 0.5, 0.0, 0.1087], ["Ga", 0.6667, 0.3333, 0.1087], ["Ga", 0.8333, 0.6667, 0.1087], ["Ga", 0.8333, 0.1667, 0.1087], ["N", 0.1667, 0.6667, 0.1221], ["N", 0.3333, 1.0, 0.1221], ["N", 0.1667, 0.1667, 0.1221], ["N", 0.3333, 0.5, 0.1221], ["N", 0.5, 0.8333, 0.1221], ["N", 0.5, 0.3333, 0.1221], ["N", 0.6667, 0.6667, 0.1221], ["N", 0.8333, 1.0, 0.1221], ["N", 0.6667, 0.1667, 0.1221], ["N", 0.8333, 0.5, 0.1221], ["N", 0.0, 0.8333, 0.1221], ["N", 1.0, 0.3333, 0.1221], ["Ga", 0.1667, 0.6667, 0.1631], ["Ga", 0.3333, 1.0, 0.1631], ["Ga", 0.1667, 0.1667, 0.1631], ["Ga", 0.3333, 0.5, 0.1631], ["Ga", 0.5, 0.8333, 0.1631], ["Ga", 0.5, 0.3333, 0.1631], ["Ga", 0.6667, 0.6667, 0.1631], ["Ga", 0.8333, 1.0, 0.1631], ["Ga", 0.6667, 0.1667, 0.1631], ["Ga", 0.8333, 0.5, 0.1631], ["Ga", 0.0, 0.8333, 0.1631], ["Ga", 1.0, 0.3333, 0.1631], ["N", 0.0, 0.5, 0.1765], ["N", 0.1667, 0.8333, 0.1765], ["N", 0.0, 0.0, 0.1765], ["N", 0.1667, 0.3333, 0.1765], ["N", 0.3333, 0.6667, 0.1765], ["N", 0.3333, 0.1667, 0.1765], ["N", 0.5, 0.5, 0.1765], ["N", 0.6667, 0.8333, 0.1765], ["N", 0.5, 0.0, 0.1765], ["N", 0.6667, 0.3333, 0.1765], ["N", 0.8333, 0.6667, 0.1765], ["N", 0.8333, 0.1667, 0.1765], ["Ga", 0.0, 0.5, 0.2175], ["Ga", 0.1667, 0.8333, 0.2175], ["Ga", 0.0, 0.0, 0.2175], ["Ga", 0.1667, 0.3333, 0.2175], ["Ga", 0.3333, 0.6667, 0.2175], ["Ga", 0.3333, 0.1667, 0.2175], ["Ga", 0.5, 0.5, 0.2175], ["Ga", 0.6667, 0.8333, 0.2175], ["Ga", 0.5, 0.0, 0.2175], ["Ga", 0.6667, 0.3333, 0.2175], ["Ga", 0.8333, 0.6667, 0.2175], ["Ga", 0.8333, 0.1667, 0.2175], ["N", 0.1667, 0.6667, 0.2309], ["N", 0.3333, 1.0, 0.2309], ["N", 0.1667, 0.1667, 0.2309], ["N", 0.3333, 0.5, 0.2309], ["N", 0.5, 0.8333, 0.2309], ["N", 0.5, 0.3333, 0.2309], ["N", 0.6667, 0.6667, 0.2309], ["N", 0.8333, 1.0, 0.2309], ["N", 0.6667, 0.1667, 0.2309], ["N", 0.8333, 0.5, 0.2309], ["N", 0.0, 0.8333, 0.2309], ["N", 1.0, 0.3333, 0.2309], ["H", 0.3333, 1.0, 0.2522], ["H", 0.1667, 0.1667, 0.2522], ["H", 0.3333, 0.5, 0.2522], ["H", 0.5, 0.8333, 0.2522], ["H", 0.6667, 0.6667, 0.2522], ["H", 0.6667, 0.1667, 0.2522], ["H", 0.8333, 0.5, 0.2522], ["H", 0.0, 0.8333, 0.2522], ["H", 1.0, 0.3333, 0.2522], ["O", 0.0606, 0.0448, 0.623], ["O", 0.8191, 0.0911, 0.7923], ["O", 0.6087, 0.3141, 0.6687], ["N", 0.9602, 0.0033, 0.6835], ["O", 0.6053, 0.8488, 0.8107], ["Y", 0.3661, 0.5113, 0.6521], ["O", 0.4556, 0.3997, 0.9625], ["Y", 0.8382, 0.0948, 0.7121], ["O", 0.5565, 0.2822, 0.9024], ["O", 0.9963, 0.5456, 0.7335], ["N", 0.3319, 0.1833, 0.8501], ["O", 0.3739, 0.6929, 0.6287], ["O", 0.6853, 0.8744, 0.7197], ["Y", 0.6009, 0.657, 0.8266], ["O", 0.1857, 0.6452, 0.6792], ["O", 0.6958, 0.8303, 0.8636], ["Y", 0.8907, 0.6254, 0.8252], ["Y", 0.4016, 0.2048, 0.6512], ["Y", 0.1627, 0.7415, 0.8786], ["O", 0.1145, 0.3946, 0.7964], ["O", 0.346, 0.542, 0.696], ["O", 0.1696, 0.3705, 0.6272], ["N", 0.1555, 0.4095, 0.9596], ["Y", 0.427, 0.8787, 0.8023], ["O", 0.937, 0.0073, 0.7467], ["Y", 0.7171, 0.2253, 0.7987], ["O", 0.5546, 0.98, 0.9051], ["Y", 0.7006, 0.1731, 0.9357], ["Y", 0.5142, 0.7356, 0.8897], ["O", 0.0183, 0.7877, 0.856], ["Y", 0.3864, 0.8554, 0.9382], ["O", 0.511, 0.8933, 0.7582], ["O", 0.8291, 0.7176, 0.6234], ["N", 0.9218, 0.6598, 0.678], ["O", 0.9843, 0.0019, 0.8489], ["N", 0.5825, 0.5894, 0.9084], ["Y", 0.4649, 0.0553, 0.7366], ["Y", 0.0198, 0.8674, 0.6504], ["O", 0.2418, 0.9902, 0.6671], ["O", 0.2526, 0.6168, 0.7453], ["O", 0.6678, 0.1425, 0.7064], ["Y", 0.0081, 0.5366, 0.6538], ["N", 0.4895, 0.1091, 0.789], ["Y", 0.0314, 0.8835, 0.7662], ["Y", 0.0541, 0.1822, 0.9414], ["N", 0.2718, 0.6564, 0.9087], ["N", 0.9476, 0.6789, 0.9126], ["O", 0.8673, 0.3685, 0.9131], ["Y", 0.8912, 0.3459, 0.8692], ["Y", 0.3437, 0.5097, 0.7726], ["O", 0.2826, 0.2921, 0.912], ["O", 0.5385, 0.6153, 0.7463], ["Y", 0.4545, 0.4265, 0.7139], ["Y", 0.3881, 0.198, 0.9364], ["Y", 0.1206, 0.7446, 0.7113], ["O", 0.6075, 0.5981, 0.6821], ["O", 0.7014, 0.359, 0.9597], ["Y", 0.0767, 0.5458, 0.9361], ["Y", 0.4858, 0.0856, 0.8711], ["O", 0.415, 0.5626, 0.8576], ["O", 0.2953, 0.6511, 0.8038], ["Y", 0.8664, 0.8054, 0.8824], ["N", 0.169, 0.7578, 0.9607], ["N", 0.1687, 0.0808, 0.9656], ["N", 0.2024, 0.9534, 0.7344], ["N", 0.8464, 0.1319, 0.9581], ["O", 0.1473, 0.0795, 0.7935], ["O", 0.0855, 0.7638, 0.7973], ["O", 0.4917, 0.0622, 0.9616], ["O", 0.4961, 0.0488, 0.6297], ["Y", 0.0119, 0.1799, 0.6504], ["O", 0.3255, 0.8947, 0.8482], ["Y", 0.1409, 0.1648, 0.8755], ["Y", 0.1608, 0.1017, 0.7102], ["O", 0.3921, 0.8862, 0.701], ["Y", 0.7097, 0.8771, 0.7679], ["Y", 0.7304, 0.4977, 0.9229], ["O", 0.821, 0.1218, 0.6263], ["Y", 0.7957, 0.7666, 0.7041], ["N", 0.5951, 0.3519, 0.7371], ["Y", 0.3822, 0.2313, 0.7997], ["Y", 0.205, 0.492, 0.8375], ["Y", 0.7205, 0.2069, 0.6546], ["Y", 0.7866, 0.3706, 0.717], ["O", 0.3047, 0.2785, 0.6797], ["N", 0.485, 0.4248, 0.6271], ["N", 0.7091, 0.1712, 0.8458], ["Y", 0.3813, 0.5145, 0.9386], ["O", 0.9305, 0.2752, 0.7407], ["Y", 0.7035, 0.5317, 0.6507], ["N", 0.4885, 0.464, 0.7991], ["O", 0.8358, 0.4611, 0.7929], ["Y", 0.4918, 0.4151, 0.8739], ["Y", 0.795, 0.0179, 0.8365], ["Y", 0.3335, 0.8513, 0.6561], ["Y", 0.6796, 0.5334, 0.7674], ["O", 0.2827, 0.9721, 0.9115], ["O", 0.0412, 0.5481, 0.8495], ["Y", 0.161, 0.9628, 0.8304], ["O", 0.7074, 0.563, 0.8535], ["N", 0.481, 0.728, 0.9647], ["Y", 0.4526, 0.7452, 0.7201], ["N", 0.8222, 0.4069, 0.6218], ["O", 0.0555, 0.2979, 0.8633], ["N", 0.232, 0.3198, 0.7406], ["O", 0.005, 0.004, 0.9092], ["O", 0.1393, 0.7735, 0.6269], ["Y", 0.1288, 0.4408, 0.715], ["Y", 0.089, 0.8799, 0.9361], ["Y", 0.0778, 0.5673, 0.7776], ["O", 0.7911, 0.7338, 0.7992], ["O", 0.8509, 0.7139, 0.7429], ["N", 0.9383, 0.3173, 0.6774], ["Y", 0.0399, 0.2012, 0.7718]]}, "definitions": "The barrier for holes is the channel's valence edge less the insulator's, and that for electrons is the insulator's conduction edge less the channel's. By our own rule, the glass's valence edge passes over one filled level for every 20 anions, which in oxides usually puts it 0.2 to 0.7 eV under the highest, and with nitrogen can put it further. Its conduction edge passes over up to as many empty levels that are spread over fewer than ten atoms.", "run_times": ["r²SCAN and HSE06 on the channel's crystal (4 atoms): 11 s on 16 vCPUs (Intel Xeon).", "melt, quench and vibrations of the glass with PET-MAD, 6 runs (99 atoms): 997 to 1,136 s each on 4 vCPUs (Intel Xeon).", "r²SCAN relaxation of the glass in the DFT code, 6 runs (99 atoms): 90 to 743 s each on 16 vCPUs (AMD EPYC).", "levels of the glass in the DFT code, once with HSE06 and twice with dielectric-dependent PBE0, 6 runs (99 atoms): 201 to 365 s each on 16 vCPUs (AMD EPYC).", "melt and quench of the insulator on the channel with PET-MAD, 10 runs (282 atoms): 809 to 3,004 s each on 16 vCPUs (AMD EPYC, Intel Xeon).", "r²SCAN relaxation of the stack in the DFT code, 10 runs (372 atoms): 436 to 1,652 s each on 16 vCPUs (AMD EPYC, Intel Xeon)."]}